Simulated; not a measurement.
{"what": "Modifying a surface, as before an etch: NH₂ replaced by F, on GaN(10-10), with one NH₂ on each top Ga and one H on each top N", "coverage": "6 exchanges in the cell, which is 6.1 per nm², or 1 for each (1×1) cell of the unreconstructed face", "series": "The coverage changes, through 1, 2, 4 and 6 in the cell.", "method": "Plane-wave PAW DFT in our DFT code, with a smooth cutoff centred on 570 eV, a Γ-centred 2×2 mesh, a dipole correction, and Gaussian smearing of 0.02 eV, extrapolated to zero. Slabs and gases were relaxed in r²SCAN+rVV10. RPBE, rev-vdW-DF2 and HSE06 are single points on the r²SCAN+rVV10 structures and lattice, and of those only rev-vdW-DF2 has dispersion. The cell keeps the untreated lattice, so a modified layer can be strained. Energies have no zero-point, thermal or spin–orbit terms, and none is a barrier. Each slab's energy had a search for lower electronic states, spin-polarised ones included (a lighter one in HSE06). Each gas is the lowest of a few shapes, in each functional's own lowest spin, which needn't be the measured ground state.", "starting_surface": "Ga₄₈H₃₆N₆₀, over 98.6 Å². The slab was cut from the bulk crystal, with 4 bilayers and the same ending on its back. That and the lowest 2 bilayers are held. The best arrangements from annealing with the learned potential PET-MAD-S were at most 0.01 eV lower in DFT.", "search": "Basin hopping with short anneals, on the learned potentials PET-MAD-XS and PET-MAD-S (1.6), which have no spin, tried 14,053 structures, with the added atoms on the surface, in its bonds and beneath it. The lowest structures on like materials, from other starting surfaces and with other added elements were also tried here, first on a learned potential. The surface's own atoms could move, but none was added or lost beyond the exchange, which fixes only the net composition. A structure didn't count if a molecule had come off (but for a hydride that hydrogen bonds hold), if two like added atoms had bonded, if one lay among the held atoms, or if it stood over 6 Å above the starting top. DFT calculated 5 of them and relaxed 2, with PET-MAD-S choosing the optimiser's steps. The lowest in this cell needn't be the real surface's form, nor one that it can reach.", "known_errors": "This surface's values haven't been checked against measurements. On elemental metals, r²SCAN+rVV10 overbound 14 measured adatoms by a mean 12% of their bonds (0.41 eV), and RPBE erred by 5%. Against nine measured enthalpies of reactions among main-group gases, the bare electronic energies were off by a mean 2% (0.16 eV) in r²SCAN+rVV10, 8% in RPBE, 5% in rev-vdW-DF2 and 2% in HSE06. Against four of tungsten's fluorides, which also lack spin–orbit coupling, r²SCAN+rVV10 overbound by a mean 7% (0.9 eV). Removal energies haven't been checked against measurements, and aren't etch rates. They can jump by several eV between coverages, with how well the hole heals. Of about 1,600 whose remaining atoms another calculation also reached, a fifth were over 10% lower with the rest in its lowest known form. RPBE's removal energies can be far below the others'. In one test each on Si, TiN and HfO₂, relaxing the slabs in RPBE at its own volume raised them by 1, 5 and 19% (up to 0.65 eV), which closed under a fifth of that difference. A second search, twice as hard and from another seed, ended over 0.05 eV a cell above or below the first in 3 of 78 plain overlayers, and in 33 of 76 rebuilt layers. Those 33 differed by a median 3% of the mean reaction energy (0.04 eV), and four by over 10%. On the same structures and one k-point, VASP differed from our DFT code by a mean 0.7% in both 173 reaction energies (0.01 eV) and 100 removal energies (0.03 eV).", "lowest_structure_in_r²SCAN+rVV10": "The added atoms lie on the surface, and break none of its back bonds.", "reaction_energies_eV (negative is downhill)": [{"reaction": "NH₂(surface) + HF(g) → F(surface) + NH₃(g)", "mean_from_the_starting_surface": {"r²SCAN+rVV10": -0.73, "RPBE": -0.84, "rev-vdW-DF2": -0.66, "HSE06": -0.75}, "methods_on_its_sign": "they agree", "mean_from_4_to_6_in_the_cell": {"r²SCAN+rVV10": -0.45, "RPBE": -0.54, "rev-vdW-DF2": -0.38, "HSE06": -0.46}}, {"reaction": "NH₂(surface) + 1/2 F₂(g) → F(surface) + 1/2 N₂(g) + H₂(g)", "mean_from_the_starting_surface": {"r²SCAN+rVV10": -2.55, "RPBE": -2.73, "rev-vdW-DF2": -2.53, "HSE06": -2.55}, "methods_on_its_sign": "they agree"}], "taking_off_an_atom": {"about": "The energy to take one atom of the surface into the gas, alone or with ligands from within 5 Å. PET-MAD-S ranked up to 12 unlike atoms that have enough within that reach, mostly with only their own and the nearest others, and DFT relaxed what the easiest of those left behind. That had no further search, so each value is an upper bound on its reaction's energy in this cell. A lone atom was taken from a modified site. Bonds and moves are net changes, since a like atom can drop into the hole. Only these products were tried.", "from_this_surface": [{"leaves_as": "GaF₃(g)", "its_unpaired_electrons_in_r²SCAN+rVV10": 0, "energy_eV": {"r²SCAN+rVV10": 7.24, "RPBE": 5.4, "rev-vdW-DF2": 6.58, "HSE06": 6.5}, "methods_on_the_sign": "they agree", "bonds_cut": {"Ga–N": 3, "Ga–F": 2}, "its_ligands": "It had 1 of its 3 ligands, and took 2 from other atoms.", "atoms_tried": 2, "largest_move_of_the_rest_Å": 0.38}]}, "the_modified_layer": {"about": "All in r²SCAN+rVV10, as means over each group. For the surface's own atoms, two numbers are the values before and after the modification. Bonds are judged by distance. A back bond joins two of the starting surface's atoms, other than H and terminal groups, and counts as broken once it's 25% longer or another atom has gone into it. ICOHP (more negative for a stronger covalent bond, and not a bond energy) and the bond order ICOBI come from our DFT code's own, still provisional projection, and compare only between bonds of the same elements. Bader's charges are left out where their basins are in doubt. Löwdin's depend on the projection, and show only trends.", "added_atoms": [{"atoms": "6 F, bonded to 1 Ga", "height_over_those_Å": 1.59, "Bader_charge_e": -0.75, "Löwdin_charge_e": -0.5, "F–Ga": {"length_Å": 1.767, "ICOHP_eV": -7.03, "ICOBI": 0.65}}], "lowest_and_highest_added_atom_over_the_starting_top_Å": [-0.94, -0.94], "mean_distance_to_the_nearest_like_added_atom_Å": {"F": 3.18}, "the_surface's_atoms": [{"atoms": "6 Ga, bonded to 1 F of the added atoms", "rise_Å": -0.06, "Bader_charge_e": [1.69, 1.8], "change_of_Löwdin_charge_e": 0.16, "back_bonds_an_atom": {"before": 3.0, "kept": 3.0}, "kept_back_bonds": {"to": "N", "length_Å": [1.954, 1.938], "ICOHP_eV": [-5.46, -5.58], "ICOBI": [0.643, 0.645]}}], "broken_back_bonds_in_the_cell": 0}, "levels_eV": {"about": "The edges are the highest filled and lowest empty levels on the mesh, from the vacuum over the top face. The whole slab's are often states of its untreated back, so the upper half's take only levels with a third or more of their weight above about the starting slab's middle, and can jump by 1 eV or more as a level crosses that share. They are a thin slab's, which may be surface states, and aren't the bulk's ionisation energy or electron affinity.", "edges": {"r²SCAN+rVV10": {"before": {"whole_slab": [-5.07, -2.49], "upper_half": [-5.35, -2.49]}, "after": {"whole_slab": [-7.7, -5.12], "upper_half": [-8.06, -5.12]}}, "HSE06": {"before": {"whole_slab": [-5.7, -2.14], "upper_half": [-5.94, -2.14]}, "after": {"whole_slab": [-8.39, -4.83], "upper_half": [-8.67, -4.83]}}}, "rise_of_the_vacuum_level_over_the_held_atoms'_potential": {"r²SCAN+rVV10": 2.62, "RPBE": 2.52, "rev-vdW-DF2": 2.57, "HSE06": 2.69}}, "other_structures": {"others_that_r²SCAN+rVV10_relaxed_to_within_0.01_to_0.2_eV_a_cell": 0, "some_with_other_sites_or_bonds (which needn't be the next lowest)": [{"r²SCAN+rVV10_energy_above_this_one_eV_a_cell": 1.5, "added_atoms": "6 F bonded to 1 Ga. Broken bonds of the surface's own: 2. New ones: 2."}]}, "structure": {"about": "Relaxed in r²SCAN+rVV10, in Cartesian Å, and without its 96 deepest atoms.", "cell": [[10.845, 0.0, 0.0], [-4.937, 9.095, 0.0], [0.0, 0.0, 34.0]], "added": ["F 6.12 5.36 15.12", "F 8.59 0.82 15.12", "F 0.86 8.40 15.12", "F -1.93 6.88 15.12", "F 0.54 2.33 15.12", "F 3.33 3.85 15.12"], "others": ["H 7.12 3.53 14.47", "H 4.33 2.01 14.47", "H 1.86 6.56 14.47", "H -0.93 5.05 14.47", "H 1.54 0.50 14.47", "H 4.65 8.08 14.47", "Ga 5.76 6.04 13.53", "Ga -2.29 7.55 13.53", "Ga 8.23 1.49 13.53", "Ga 0.17 3.01 13.53", "Ga 2.97 4.52 13.53", "Ga 0.50 9.07 13.53", "N 4.51 1.68 13.52", "N 7.30 3.19 13.52", "N -0.75 4.71 13.52", "N 2.04 6.23 13.52", "N 4.83 7.74 13.52", "N 1.72 0.16 13.52", "Ga 8.37 4.56 12.64", "Ga 5.58 3.04 12.64", "Ga 0.32 6.08 12.64", "Ga 3.11 7.59 12.64", "Ga 10.84 0.01 12.64", "Ga 2.78 1.53 12.64", "N 7.45 6.26 12.61", "N -0.61 7.77 12.61", "N 7.12 0.19 12.61", "N 4.66 4.74 12.61", "N 9.92 1.71 12.61", "N 1.86 3.22 12.61"]}, "run_times": ["r²SCAN+rVV10 relaxation of the starting surface in our DFT code, with other functionals' single points (144 atoms): 1,325 s on 16 vCPUs (Intel Xeon).", "r²SCAN+rVV10 relaxations of a gas in our DFT code, with other functionals' single points, 6 runs (2 to 4 atoms): 29 to 1,851 s each on 8 vCPUs (AMD EPYC, Intel Xeon).", "r²SCAN+rVV10 relaxations with the treatment undone, in our DFT code (144 atoms): 1,412 s on 16 vCPUs (Intel Xeon).", "HSE06 single points in our DFT code, from r²SCAN+rVV10's states, 2 runs (132 to 144 atoms): 49 to 62 s each on one H100.", "basin hopping on the learned potentials PET-MAD-XS and PET-MAD-S (1.6), 2 runs (132 atoms): 2,383 to 4,817 s each on 16 vCPUs (AMD EPYC, Intel Xeon).", "r²SCAN+rVV10 relaxations of a coverage's candidates in our DFT code, with other functionals' single points (132 atoms): 1,252 s on 16 vCPUs (Intel Xeon).", "relaxations with a learned potential, and not DFT, 4 runs (132 atoms): 1 s each on one shared H100.", "r²SCAN+rVV10 relaxations of the surfaces that products leave behind, in our DFT code, with other functionals' single points (128 atoms): 602 s on 16 vCPUs (AMD EPYC)."]}